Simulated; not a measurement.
{"formula": "K2CdNpSe4", "space_group": "P2/m", "property": "relaxed structure and formation energy", "method": {"name": "r²SCAN+rVV10", "program": "dft", "known_error": "On compounds of Pa to Cm in our tests, with or without rVV10, it missed over 50 measured formation enthalpies by 0.07 to 0.08 eV per atom and 147 volumes by 2.2% on average."}, "notes": ["A learned potential took the relaxation's first steps, and DFT finished it. No distortion of lower symmetry was looked for, except any that an order of spins or orbitals brings, so the crystal may be unstable against one.", "The hull is built from a list of measured and predicted phases of these elements, in the same method. Most of those were relaxed by a learned potential and then loosely by DFT, which in a few left the potential's cell as it was.", "In our tests the cohesive energies of Th to Cm missed by up to 1 eV per atom.", "A label such as K1 counts that element's sites, in the structure's order.", "The formation energy is relative to bcc K, hcp Cd, α-Np and trigonal Se.", "Our list of phases has no other structure of this formula, so none was compared.", "A partly filled 5f shell has several states in r²SCAN, and a calculation can end in one that is up to 0.1 eV per atom above the lowest, with another gap and another ranking of the magnetic orders.", "The moments on neptunium are the spins alone, without the orbital moment, which opposes the spin and is usually as large or larger. The real moments on neptunium, and their order, may be quite different, or they may vanish.", "Neptunium has no stable isotope, so this crystal is radioactive.", "r²SCAN+rVV10 can choose the wrong magnetic order, or give one to a crystal that really has none."], "caution": "Some of these results are doubtful; see the notes after them.", "values": {"formation_energy_eV_per_atom": -1.385, "energy_above_hull_meV_per_atom": 23, "cohesive_energy_eV_per_atom": 3.75, "band_gap_eV": 0.89, "gap_is_direct": false, "least_direct_gap_eV": 1.15, "density_g_per_cm3": 5.46, "volume_Å3_per_atom": 28.27, "magnetic_order": "antiferromagnetic", "kind_of_order_is_decided_in_this_method": false, "net_moment_μB_per_formula_unit": 0.0, "dimensions_of_bonding": 3, "is_polar": false, "nearest_neighbours_Å": {"Np–Se": 2.82, "Cd–Se": 2.84, "K–Se": 3.21}, "neighbours": {"K1": "6 Se (4 at 3.26 and 2 at 3.34 Å) [KSe₆ octahedron, angles 80 to 100°]", "K2": "6 Se (2 at 3.21 and 4 at 3.28 Å) [KSe₆ octahedron, angles 77 to 103°]", "Cd": "6 Se (4 at 2.84 and 2 at 2.95 Å) [CdSe₆ octahedron, angles 85 to 95°]", "Np": "6 Se (2 at 2.82 and 4 at 2.86 Å) [NpSe₆ octahedron, angles 86 to 94°]", "Se1": "1 Np at 2.82 Å, 2 Cd at 2.84 Å and 3 K (2 at 3.28 and 1 at 3.34 Å)", "Se2": "2 Np at 2.86 Å, 1 Cd at 2.95 Å and 3 K (1 at 3.21 and 2 at 3.26 Å)"}, "lowest_mixture_of_other_formulas": [{"formula": "K2NpSe3", "space_group": "C2/m", "share_of_atoms": 0.75, "formation_energy_eV_per_atom": -1.635, "structure_is_from": "Alexandria"}, {"formula": "CdSe", "space_group": "P6_3mc", "share_of_atoms": 0.25, "formation_energy_eV_per_atom": -0.726, "structure_is_from": "the Materials Project"}], "energy_above_that_mixture_meV_per_atom": 23}, "structure": {"cell": {"a": 7.138, "b": 4.193, "c": 7.969, "beta": 108.51}, "sites": [["K", "1a", 0, 0, 0], ["K", "1e", 0.5, 0.5, 0], ["Cd", "1f", 0, 0.5, 0.5], ["Np", "1g", 0.5, 0, 0.5], ["Se", "2m", 0.237, 0, 0.7001], ["Se", "2n", 0.2722, 0.5, 0.2879]], "relaxed_in": "r²SCAN+rVV10", "before_relaxation": {"source": "a calculated one from the Alexandria database", "space_group": "P2/m", "cell": {"a": 7.311, "b": 4.218, "c": 8.078, "beta": 108.98}, "sites": [["K", "1a", 0, 0, 0], ["K", "1e", 0.5, 0.5, 0], ["Cd", "1f", 0, 0.5, 0.5], ["Np", "1g", 0.5, 0, 0.5], ["Se", "2m", 0.2363, 0, 0.6944], ["Se", "2n", 0.2807, 0.5, 0.2897]]}}, "notes_on_the_results": {"notes": ["Through its 6 Se, Cd shares edges with 2 Cd and 4 Np. Through its 6 Se, Np shares edges with 4 Cd and 2 Np. That count leaves out K.", "The magnetic order is undecided, since the lowest states are too close to rank with confidence.", "The gap depends on the order: in r²SCAN+rVV10 and on the same k-points, another state, with a net moment of 3.0 μB per formula unit, has a gap that is 0.16 eV narrower.", "Its gap is called direct or indirect in the zone of the magnetic cell, which is twice as large as the crystal's primitive cell and folds its bands. r²SCAN puts the filled 5f levels of neptunium too high and the empty ones too low, so the real gap may be much wider than r²SCAN's.", "Its bands and formation energy have no values with spin–orbit coupling, since the further runs for that didn't find the crystal's gap again, even without the coupling. In r²SCAN+rVV10 their gaps are 0.86 eV with it and 0.84 eV without it, on their own k-mesh."]}, "run_times": {"relaxation_and_ground_state": ["The learned potential PET-OMat, first guess at the structure, which DFT may not use (8 atoms): 8 s on 4 vCPUs (AMD EPYC).", "r²SCAN+rVV10 single point, 8 runs (8 atoms, spin-polarised): from 1.8 min (48 k-points) to 4.8 min (60 k-points, light settings) on 4 vCPUs (Intel Xeon), summing to 22 min.", "r²SCAN+rVV10 single point, 12 runs (spin-polarised): from 50 s (16 atoms, 3×3×3 k-mesh, light settings) to 3.1 min (16 atoms, 30 k-points, light settings) on 16 vCPUs (Intel Xeon), summing to 20 min.", "r²SCAN+rVV10 relaxation, 2 runs (spin-polarised): 3.0 min (8 atoms, 80 k-points, 8 steps) and 6.1 min (16 atoms, 100 k-points, 2 steps) on 16 vCPUs (Intel Xeon).", "r²SCAN+rVV10 single point with band energies, 5 runs (16 atoms, spin-polarised): from 1.8 min (30 k-points, bands at 16 k-points) to 6.0 min (100 k-points, bands at 109 k-points) on 16 vCPUs (Intel Xeon), summing to 20 min.", "r²SCAN+rVV10+SOC single point with band energies (16 atoms, 30 k-points, bands at 16 k-points): 25 min on 16 vCPUs (Intel Xeon).", "Together these used 21 vCPU-hours."]}}